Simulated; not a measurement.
{"formula": "MnPS3", "space_group": "R-3", "property": "effective masses", "method": {"name": "r²SCAN+rVV10 without spin–orbit coupling or phonons, as the bare bands' conductivity masses, averaged over each edge's carriers at 300 K", "program": "The DFT code and BoltzTraP2 26.3.1"}, "notes": ["A carrier's mass is the harmonic mean over directions.", "The distance to the next band is the least at one k-point, among the states within 0.1 eV of the edge.", "The moments are held in their order, which a real crystal may have lost at 300 K. Another order, even of nearly the same energy, can halve or double a heavy mass.", "Values are capped at 50 mₑ. A heavier mass is only rough, and the interpolation's noise can make it far too light.", "Coordinates of k are in the reciprocal axes of the conventional cell.", "The remaining notes are on the crystal's structure and ground state.", "Without a U, the gap in r²SCAN+rVV10 of a compound with moments on an open d shell can be several times too narrow.", "r²SCAN+rVV10 can choose the wrong magnetic order, or give one to a crystal that really has none."], "caution": "Some of these results are doubtful; see the notes after them.", "values": {"electron_mass_mₑ": 1.3, "electron_masses_by_direction_mₑ": {"in the ab plane": 0.84, "along c": "over 50"}, "electron_density_of_states_mass_mₑ": 4.8, "effective_density_of_conduction_states_at_300_K_per_cm3": 2.7e+20, "conduction_bottom_at": "near k = (0.33, 0.33, 0.1)", "distance_to_the_next_conduction_band_of_its_spin_eV": 0.46, "hole_mass_mₑ": 3.9, "hole_masses_by_direction_mₑ": {"in the ab plane": 3.2, "along c": 7.1}, "hole_density_of_states_mass_mₑ": 11, "effective_density_of_valence_states_at_300_K_per_cm3": 9.7e+20, "valence_top_at": "near k = (0.42, −0.22, 0.51)", "distance_to_the_next_valence_band_of_its_spin_eV": 0.0}, "structure": {"cell": {"a": 6.033, "c": 19.332}, "sites": [["Mn", "6c", 0, 0, 0.1672], ["P", "6c", 0, 0, 0.4431], ["S", "18f", 0.0016, 0.3264, 0.5836]], "relaxed_in": "r²SCAN+rVV10", "starting_structure": "a calculated one from the Alexandria database"}, "ground_state": {"method": "r²SCAN+rVV10", "program": "dft", "energy_above_hull_meV_per_atom": 0, "magnetic_order": "antiferromagnetic"}, "notes_on_the_results": {"notes": ["Electrons, whose edge lies at a point near k = (0.33, 0.33, 0.1): 0.84 mₑ in the ab plane and 140 along c, with a harmonic mean of 1.25. Their density-of-states mass, with all bands and valleys, is 4.84 mₑ. At the edge's own wavevector, the next band of its spin lies 0.69 eV higher. Among the states within 0.1 eV of the edge, that vertical distance falls to about 0.46 eV.", "HSE06 puts the conduction bottom near k = (0.65, −0.33, 0.42), so the electrons' masses may differ from these.", "HSE06 puts the valence top near k = (0.65, −0.33, 0.42), so the holes' masses may differ from these."], "on_the_method": {"known_error": "We have no test on magnets or on bands as narrow as its holes', whose masses depend strongly on the functional, and whose real carriers often hop as small polarons."}}, "run_times": {"this_property": ["r²SCAN+rVV10 single point with band energies, 6 runs (10 atoms, 200 k-points, spin-polarised): from 23 s (bands at 2 k-points) to 82 s (bands at 320 k-points) on 16 vCPUs, summing to 4.9 min.", "BoltzTraP2, band interpolation and Boltzmann transport (10 atoms, 8 bands, 534 irreducible k-points): 7 s on 4 vCPUs (AMD EPYC).", "Together these used 79 vCPU-minutes."]}}